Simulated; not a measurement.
{"formula": "LaCeAl2O6", "space_group": "P4/mmm", "property": "effective masses", "method": {"name": "r²SCAN+U without spin–orbit coupling or phonons, as the bare bands' conductivity masses, averaged over each edge's carriers at 300 K", "program": "The DFT code and BoltzTraP2 26.3.1"}, "notes": ["A carrier's mass is the harmonic mean over directions.", "The distance to the next band is the least at one k-point, among the states within 0.1 eV of the edge.", "A density-of-states mass is that of one band with both spins which would hold as many carriers.", "The moments are held in their order, which a real crystal may have lost at 300 K. Another order, even of nearly the same energy, can halve or double a heavy mass.", "Values are capped at 50 mₑ. A heavier mass is only rough, and the interpolation's noise can make it far too light.", "These masses can depend strongly on the U, and with the same U two codes differed by a quarter in one of our tests. Real carriers in such a crystal may hop as small polarons, which are left out.", "The remaining notes are on the crystal's structure and ground state.", "In our tests on UO₂, CeO₂ and CeF₃, the gap in r²SCAN+U was about 1 to 3 eV too narrow (against the measured gaps in Chen and Kaltsoyannis, J. Phys. Chem. C 126, 11426, 2022; Lukens et al., Chemical Science, 2023; and Itoh et al., Journal of Luminescence, 2009).", "r²SCAN+U can choose the wrong magnetic order, or give one to a crystal that really has none."], "caution": "Some of these results are doubtful; see the notes after them.", "structure": {"cell": {"a": 3.777, "c": 7.555}, "sites": [["La", "1a", 0, 0, 0], ["Ce", "1b", 0, 0, 0.5], ["Al", "2h", 0.5, 0.5, 0.2513], ["O", "1c", 0.5, 0.5, 0], ["O", "1d", 0.5, 0.5, 0.5], ["O", "4i", 0, 0.5, 0.2514]], "relaxed_in": "r²SCAN+U (U = 1 eV on Ce)", "starting_structure": "a calculated one from the Materials Project"}, "values": {"electron_mass_mₑ": 19, "electron_masses_by_direction_mₑ": {"in the ab plane": 13, "along c": "over 50"}, "electron_density_of_states_mass_mₑ": 18, "effective_density_of_conduction_states_at_300_K_per_cm3": 1.9e+21, "conduction_bottom_at": "X", "distance_to_the_next_conduction_band_of_its_spin_eV": 0.0, "distance_to_the_conduction_bottom_of_the_other_spin_eV": 0.21, "hole_mass_mₑ": 34, "hole_masses_by_direction_mₑ": {"in the ab plane": 24, "along c": "over 50"}, "hole_density_of_states_mass_mₑ": 11, "effective_density_of_valence_states_at_300_K_per_cm3": 8.8e+20, "valence_top_at": "M", "distance_to_the_next_valence_band_of_its_spin_eV": 1.92, "distance_to_the_valence_top_of_the_other_spin_eV": 1.98}, "ground_state": {"method": "r²SCAN+U", "program": "dft", "energy_above_hull_meV_per_atom": 7, "magnetic_order": "ferromagnetic", "kind_of_order_is_decided_in_this_method": false}, "notes_on_the_results": {"notes": ["Electrons, whose edge lies at X: 12.8 mₑ in the ab plane and 200 along c, with a harmonic mean of 18.6. Their density-of-states mass, that of one band with both spins which would hold as many carriers as all their valleys do, is 17.7 mₑ. At the edge's own wavevector, the next band of its spin lies 0.14 eV higher. Among the states within 0.1 eV of the edge, that vertical distance falls to zero. The other spin's edge lies about 0.21 eV higher.", "Holes, whose edge lies at M: 24.0 mₑ in the ab plane and 210 along c, with a harmonic mean of 34.1. Their density-of-states mass, that of one band with both spins which would hold as many carriers as all their valleys do, is 10.7 mₑ. At the edge's own wavevector, the next band of its spin lies 1.97 eV lower. Among the states within 0.1 eV of the edge, that vertical distance falls to about 1.92 eV. The other spin's edge lies about 1.98 eV lower.", "HSE06 puts the conduction bottom at Γ, so the electrons' masses may differ from these.", "HSE06 puts the valence top at Γ, so the holes' masses may differ from these.", "The gap of these bands, 1.76 eV, is well under HSE06's, 3.32, so their edges may be other states than the real ones, or have other shapes.", "The conduction band may be cerium's 4f, which r²SCAN misplaces.", "The remaining notes are on the crystal's structure and ground state.", "Another structure of this formula, one from the Materials Project in space group R32, lies 7 meV per atom below the crystal.", "The magnetic order is undecided, since the lowest states are too close to rank with confidence.", "The gap depends on the order: in r²SCAN+U and on the same k-points, another state, with opposed spins and no net moment, has a gap that is 0.16 eV wider."], "on_the_method": {"known_error": "We have no test on magnets or on bands as narrow as its electrons' and holes', whose masses depend strongly on the functional and the U, and whose real carriers often hop as small polarons."}}, "run_times": {"this_property": ["r²SCAN+U single point with band energies, 4 runs (10 atoms, 384 k-points, spin-polarised): from 10 s (bands at 60 k-points) to 23 s (bands at 286 k-points) on 16 vCPUs (Intel Xeon), summing to 65 s.", "r²SCAN+U single point with band energies, 2 runs (10 atoms, 384 k-points, spin-polarised): 33 s (bands at 1 k-point) and 61 s (bands at 53 k-points) on 4 vCPUs (Intel Xeon).", "BoltzTraP2, band interpolation and Boltzmann transport (10 atoms, 8 bands, 359 irreducible k-points): 8 s on 4 vCPUs (Intel Xeon).", "Together these used 24 vCPU-minutes."]}}